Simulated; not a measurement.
{"formula": "NiOBr", "space_group": "P4/nmm", "property": "magnetocrystalline anisotropy and orbital moments", "method": {"name": "r²SCAN with spin–orbit coupling, by second variation with a local stand-in for r²SCAN's exchange–correlation kernel in the spins' response", "program": "dft", "known_error": "On 20 ferromagnetic metals in our tests, given their measured structures and orders, it had the measured easy direction for 15 and the anisotropy constant within a factor of two for 10, but another order can reverse its sign."}, "notes": ["These values belong to the calculated collinear order, which may well not be the real one, and another order would have others.", "The finest k-mesh has 1,936 points, with 106 empty bands and a smearing of 0.1 eV.", "The remaining notes are on the crystal's structure and ground state.", "r²SCAN+U+rVV10 can choose the wrong magnetic order, or give one to a crystal that really has none."], "caution": "The crystal's structure or ground state is in some doubt; see the notes after the results.", "values": {"anisotropy_constant_MJ_per_m3": null}, "structure": {"origin_choice": 2, "cell": {"a": 2.883, "c": 10.805}, "sites": [["Ni", "2c", 0.25, 0.25, 0.1012], ["O", "2c", 0.25, 0.25, 0.9102], ["Br", "2c", 0.25, 0.25, 0.3457]], "relaxed_in": "r²SCAN+U+rVV10 (U = 2.4 eV on Ni)", "starting_structure": "a calculated one from the Alexandria database"}, "ground_state": {"method": "r²SCAN+U+rVV10", "program": "dft", "energy_above_hull_meV_per_atom": 165, "magnetic_order": "antiferromagnetic", "kind_of_order_is_decided_in_this_method": false}, "notes_on_the_results": {"notes": ["None of the figures below is given as a value, since it is an oxide or a halide that comes out as a metal, which is often false and then spoils the anisotropy.", "Spin–orbit coupling is added to the collinear state by second variation. In r²SCAN the spin moments within atomic spheres are Ni ±1.51, O ±0.19, Br ±0.06 μB. This calculation leaves out the U, so its moments and gap differ from the ground state's.", "The spins come out lying in the plane at right angles to c. Along c they cost 0.015 meV per magnetic atom more, so K = −0.055 MJ/m³, to within about 0.192 from the k-points and their smearing.", "Orbital moments within atomic spheres, in second variation, with the spins along c and then along a, and positive where parallel to the atom's spin: Ni 0.069 and 0.076 μB.", "In the calculated order, spins are parallel out to 8.69 Å, and opposed in all of the Ni–Ni pairs at 8.86 Å and in none at 9.12 Å. The real crystal's pattern can be another.", "The remaining notes are on the crystal's structure and ground state.", "The crystal's relaxation began in space group P2_1/m with 6 atoms in the primitive cell, and ended within 0.03 Å of the higher symmetry of space group P4/nmm.", "The magnetic order is undecided, since the lowest states are too close to rank with confidence.", "The crystal comes out as a metal with its U, which suits insulators: a U favours moments, and an order of charges or orbitals that would open a gap can be missed."]}, "run_times": {"this_property": ["r²SCAN single point with force-theorem magnetic anisotropy, 2 runs (12 atoms, 242 k-points, spin-polarised): 28 s and 5.5 min (1,936-point k-mesh for the non-self-consistent bands) on 16 vCPUs.", "pymatgen, Ewald sums of magnetic dipoles: 1 s on 4 vCPUs (Intel Xeon).", "Together these used 96 vCPU-minutes."]}}